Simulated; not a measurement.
{"formula": "Mn3Cr2Si3O12", "space_group": "Ia-3d", "property": "lattice thermal conductivity", "of": {"temperature_K": 300}, "method": {"name": "the phonons' Boltzmann equation with three-phonon, four-phonon and isotope scattering but none by spins, and wave-like tunnelling between branches, on forces from r²SCAN+U", "program": "The DFT code, phono3py 4.13 and FourPhonon 1.3, with our own scripts for the force constants", "known_error": "In our test of r²SCAN near 300 K on 44 crystals that are bonded in three dimensions, it lay typically 13% above single crystals' measured values and 50% above polycrystals', and one in ten was off by a factor of 2. None of those was a metal or a magnet, or held hydrogen."}, "notes": ["The crystal is taken as perfectly ordered, and any mixing of its elements on one kind of site, as in a solid solution, would usually lower the conductivity, and greatly if their masses differ widely.", "The conductivity is a mean over directions, for the perfect lattice as it is at 0 K, whether or not that survives to this temperature.", "The force constants were fitted to the forces in 18 randomly displaced supercells, with Born charges found by perturbation theory with PBEsol+U, on the crystal as relaxed in that, with a U of 2.8 eV on Cr and 3.9 eV on Mn.", "The forces are those of the ferromagnetic state that was calculated, at 0 K. Heat that the spins carry is left out, and so is their scattering of phonons. That scattering would lower the lattice's part, above all where the spins are disordered. In our test at 300 K, MnF₂, MnO and MnTe, and NiO and Fe₂O₃ with a U, came out at 0.7 to 1.4 times their measured conductivities, but Cr₂O₃ at 3.4 times.", "The strongest bonds set the cubic forces' share, which says little of a loosely held atom.", "The carriers' medians are weighted by the heat that each mode carries, and that of the free path needn't be the product of the other two. These medians follow whichever modes still carry the heat, so more scattering can raise them.", "Branches are counted from the lowest at each wavevector.", "The phonons' mesh has 125 wavevectors, and a listed mode's share of the heat is that of all its equivalent wavevectors together. The modes nearest Γ also stand for the longer waves that the mesh misses, so their shares, and those of the lowest frequencies, depend on the mesh.", "Tunnelling between branches is in the conductivity, and is left out of the shares of the heat and of the medians.", "The heat capacity and the diffusivity too are the vibrations' alone.", "Wavevectors q are in the reciprocal axes of the conventional cell.", "The remaining notes are on the crystal's structure and ground state.", "In our tests on oxides, the gap in r²SCAN with a U missed measured ones by 0.5 eV on average, and was about as often too wide as too narrow.", "r²SCAN+U can choose the wrong magnetic order, or give one to a crystal that really has none."], "structure": {"cell": {"a": 11.782}, "sites": [["Mn", "24c", 0.125, 0, 0.25], ["Cr", "16a", 0, 0, 0], ["Si", "24d", 0.375, 0, 0.25], ["O", "96h", 0.036, 0.0509, 0.6558]], "relaxed_in": "r²SCAN+U (U = 1.7 eV on Mn and 1 eV on Cr)", "starting_structure": "a calculated one from the Materials Project"}, "values": {"conductivity_W_per_m_K": 3.1, "isotopically_pure_conductivity_W_per_m_K": 3.3, "conductivity_in_100_nm_grains_W_per_m_K": 2.7, "frequency_below_which_heat_is_carried_in_100_nm_grains_cm-1": {"50%": 79, "90%": 380}, "percent_of_heat_by_the_lowest_three_branches_in_100_nm_grains": 56, "lattice_thermal_diffusivity_mm2_per_s": 1.1, "isochoric_heat_capacity_MJ_per_m3_K": 2.8, "heat_carriers": {"median_free_path_nm": 20, "median_speed_km_per_s": 3.7, "median_lifetime_ps": 4.3, "percent_of_heat_capacity_that_carries_half_the_heat": 0.55}, "frequency_below_which_heat_is_carried_cm-1": {"50%": 66, "90%": 343}, "percent_of_heat_by_frequency_cm-1": {"0 to 50": 26, "50 to 100": 44, "100 to 150": 5, "150 to 200": 6, "200 to 250": 4, "250 to 300": 3, "300 to 350": 3, "350 to 400": 3, "400 to 450": 2, "over 450": 5}, "percent_of_heat_by_branch": {"1": 26, "2": 24, "3": 15, "4": 1, "5": 0, "6": 5, "7 to 240": 30}, "modes_that_carry_the_most_heat": [{"branch": 2, "at": "q = (1/5, 1/5, 0)", "equivalent_wavevectors": 12, "frequency_cm-1": 36, "speed_km_per_s": 4.3, "lifetime_ps": 13, "percent_of_heat": 10.4}, {"branch": 1, "at": "q = (1/5, 1/5, 0)", "equivalent_wavevectors": 12, "frequency_cm-1": 32, "speed_km_per_s": 3.9, "lifetime_ps": 16, "percent_of_heat": 10.4}, {"branch": 3, "at": "q = (1/5, 1/5, 0)", "equivalent_wavevectors": 12, "frequency_cm-1": 61, "speed_km_per_s": 7.3, "lifetime_ps": 4.2, "percent_of_heat": 9.6}, {"branch": 2, "at": "q = (2/5, 1/5, 1/5)", "equivalent_wavevectors": 24, "frequency_cm-1": 58, "speed_km_per_s": 3.8, "lifetime_ps": 5.9, "percent_of_heat": 5.4}, {"branch": 1, "at": "q = (2/5, 1/5, 1/5)", "equivalent_wavevectors": 24, "frequency_cm-1": 56, "speed_km_per_s": 3.8, "lifetime_ps": 5.5, "percent_of_heat": 5.1}, {"branch": 6, "at": "q = (2/5, 1/5, 1/5)", "equivalent_wavevectors": 24, "frequency_cm-1": 99, "speed_km_per_s": 4.7, "lifetime_ps": 3.2, "percent_of_heat": 4.4}, {"branch": 3, "at": "q = (2/5, 0, 0)", "equivalent_wavevectors": 6, "frequency_cm-1": 87, "speed_km_per_s": 6.6, "lifetime_ps": 5.4, "percent_of_heat": 4.2}, {"branch": 1, "at": "q = (3/5, 1/5, 0)", "equivalent_wavevectors": 24, "frequency_cm-1": 68, "speed_km_per_s": 3.4, "lifetime_ps": 5.7, "percent_of_heat": 3.7}], "heat_capacity_weighted_anharmonic_linewidth_percent_of_frequency": 2.5, "cubic_forces_at_classical_thermal_displacements_percent_of_harmonic": 13, "four_phonon_percent_of_heat_carrying_phonons_scattering": 11, "tunnelling_percent_of_conductivity": 36}, "ground_state": {"method": "r²SCAN+U", "program": "dft", "energy_above_hull_meV_per_atom": 14, "magnetic_order": "ferromagnetic"}, "notes_on_the_results": {"notes": ["The conductivity would be 9% higher without four-phonon scattering, and 1% higher in the relaxation-time approximation.", "Our own correction for the longest sound waves, which phono3py's mesh samples poorly, gives 11% of the conductivity.", "The grains' walls are taken to scatter every phonon. The conductivity in grains includes 1.1 W/(m K) of tunnelling, which was calculated again with the walls' scattering added to the modes' widths.", "Tunnelling isn't calculated again for the mean values without four-phonon scattering and with one isotope of each element, but is held at 1.1 W/(m K).", "By the fitted force constants, the lowest optical mode at Γ is 98 cm⁻¹, with 80% of its kinetic energy on Mn; and the lowest mode of the waves that double the cell, at N, is 75 cm⁻¹, moving the atoms mostly across the wavevector, with 41% of its kinetic energy on Mn, 30% on O, 16% on Cr and 12% on Si. A mode can be low because its atoms are heavy, so these shares needn't show which atom is held most loosely.", "A separate calculation of its harmonic spectrum, by frozen waves, found no imaginary mode at its own wavevectors."]}, "run_times": {"this_property": ["Drawing of randomly displaced supercells: 4 s on 4 vCPUs (AMD EPYC).", "r²SCAN+U single point, 22 runs (spin-polarised): from 64 s (320 atoms, 1 k-point) to 3.9 min (400 atoms, 2 k-points) on 16 vCPUs, summing to 51 min.", "PBEsol+U single point, 2 runs (80 atoms, spin-polarised): 19 s (3×3×3 k-mesh) and 39 s (4×4×4 k-mesh) on 16 vCPUs.", "PBEsol+U relaxation (80 atoms, 3×3×3 k-mesh, spin-polarised, 5 steps): 22 s on 16 vCPUs (AMD EPYC).", "PBEsol+U single point with band energies, 3 runs (80 atoms, 4×4×4 k-mesh, spin-polarised): from 37 s (bands at 11 k-points) to 40 s (bands at 8 k-points) on 16 vCPUs (AMD EPYC), summing to 1.9 min.", "PBEsol+U DFPT permittivity and Born charges with their ground state (80 atoms, 3×3×3 k-mesh, further k-points of its own for the field's response, spin-polarised): 1.9 min on 16 vCPUs (AMD EPYC).", "phono3py and FourPhonon, phonon Boltzmann transport with three-phonon scattering and randomly sampled four-phonon processes, after a fit of force constants to given forces (80 atoms, 125 three-phonon q-points): 14 min on 32 vCPUs (Intel Xeon).", "Together these used 23 vCPU-hours."]}}